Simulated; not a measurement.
{"formula": "Ni3PdZn4", "space_group": "R-3m", "property": "electric field gradients and quadrupole couplings", "method": {"name": "r²SCAN", "program": "our DFT code", "known_error": "In our tests on 74 crystals, none a known magnet or with a U, 83 quadrupole couplings lay typically 10% from the measured ones, but small ones can be far off, and in four salts with nearly degenerate d orbitals Fe's Mössbauer splittings were mostly 1.6 to 3 times too large."}, "notes": ["The gradients are for atoms at rest. Vzz is the tensor's principal value of largest size. A coupling is the size of eQVzz/h, for the isotope's tabulated quadrupole moment Q (Stone, IAEA, INDC(NDS)-0833, 2021). A site's number counts its element's sites in the structure's order.", "The gradient at Pd is what is left of large parts that cancel. In our repeats of gradients over 0.3 × 10²¹ V/m² that passed our other checks, our DFT code's and VASP's sizes differed by over a quarter at 3 of 36 sites of Pd and 12 of 55 of Pt.", "The gradients are those of the magnetic state, whose order, uneven filling of the orbitals or slight distortion can give a site a gradient or an asymmetry that the structure's symmetry forbids. Where it makes a site's atoms differ, the largest is given. An NQR line leaves out the hyperfine field of that order, which would split it."], "caution": "Some of these results are doubtful; see the notes after them.", "structure": {"cell": {"a": 4.098, "c": 20.17}, "sites": [["Ni", "3a", 0, 0, 0], ["Ni", "6c", 0, 0, 0.2506], ["Pd", "3b", 0, 0, 0.5], ["Zn", "6c", 0, 0, 0.1212], ["Zn", "6c", 0, 0, 0.3721]], "relaxed_in": "r²SCAN", "starting_structure": "a calculated one from the Alexandria database"}, "values": {"sites": {"Ni1": {"Vzz_1e21_V_per_m2": 0.24, "asymmetry": 0.0, "isotope": "61Ni", "quadrupole_coupling_size_MHz": 0.945, "highest_NQR_line_MHz": 0.473}, "Ni2": {"Vzz_1e21_V_per_m2": -0.05, "asymmetry": 0.0, "isotope": "61Ni", "quadrupole_coupling_size_MHz": 0.197, "highest_NQR_line_MHz": 0.098}, "Pd": {"Vzz_1e21_V_per_m2": -0.53, "asymmetry": 0.0, "isotope": "105Pd", "quadrupole_coupling_size_MHz": 8.49, "highest_NQR_line_MHz": 2.55}, "Zn1": {"Vzz_1e21_V_per_m2": 0.46, "asymmetry": 0.0, "Vzz_axis": "along c (towards a neighbouring Ni)", "isotope": "67Zn", "quadrupole_coupling_size_MHz": 1.35, "highest_NQR_line_MHz": 0.404}, "Zn2": {"Vzz_1e21_V_per_m2": -0.34, "asymmetry": 0.0, "Vzz_axis": "along c (along its bonds to Ni and Pd)", "isotope": "67Zn", "quadrupole_coupling_size_MHz": 1.01, "highest_NQR_line_MHz": 0.302}}}, "ground_state": {"method": "r²SCAN", "program": "our DFT code", "energy_above_hull_meV_per_atom": 38, "magnetic_order": "ferromagnetic", "kind_of_order_is_decided_in_this_method": false}, "notes_on_the_results": {"notes": ["The gradient at Ni1 and Ni2 is less sure than the known error says. In our repeats of gradients over 0.3 × 10²¹ V/m² that passed our other checks, our DFT code's and VASP's sizes differed by over a quarter at 17 of 48 sites of Ni and 12 of 44 of Ir, against 4% of all others.", "At Ni1, Ni2 and Pd, a coarser mesh of k-points may change the gradient by up to a quarter, or by 0.04 × 10²¹ V/m² where it is small.", "The remaining notes are on the crystal's structure and ground state.", "The magnetic order is undecided, since the lowest states are too close to rank with confidence. DFT often gives a metal weak moments that the real one lacks, so this one's may not be real."]}, "run_times": {"this_property": ["Our DFT code, r²SCAN single point with electric field gradients, 2 runs (8 atoms, spin-polarised): 42 s (2,048 k-points) and 79 s (4,000 k-points) on 16 vCPUs (AMD EPYC)."]}}